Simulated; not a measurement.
{"formula": "La2PS", "space_group": "R-3m", "property": "Bader charges", "method": {"name": "r²SCAN+rVV10, with Bader's analysis of the density", "program": "our DFT code", "known_error": "In our tests on over 100 crystals, our DFT code's and VASP's mean charges of an element differed by 0.01 e in the median, and by about 0.3 e at most, in perchlorates, where our DFT code's match a calculation with all the electrons."}, "notes": ["A Bader charge is not an oxidation state: in a salt it's usually smaller, and in an alloy it also counts how the atoms share the space.", "Our own script averages the atoms' charges, and gives any maximum of the density on a bond between two like atoms of a non-metal or metalloid to those atoms.", "Electrons between the atoms, as in an electride, count as an atom's unless the density has a maximum there."], "structure": {"cell": {"a": 4.217, "c": 20.619}, "sites": [["La", "6c", 0, 0, 0.2517], ["P", "3a", 0, 0, 0], ["S", "3b", 0, 0, 0.5]], "relaxed_in": "r²SCAN+rVV10", "starting_structure": "a calculated one from the Alexandria database"}, "values": {"mean_charges_e": {"La": 1.66, "P": -1.83, "S": -1.48}, "mean_basin_volumes_Å3": {"La": 22.4, "P": 31.6, "S": 29.4}}, "ground_state": {"method": "r²SCAN+rVV10", "program": "our DFT code", "energy_above_hull_meV_per_atom": 0, "magnetic_order": "none"}, "run_times": {"this_property": ["Our DFT code, r²SCAN+rVV10 single point with Bader charges (4 atoms, 2,048 k-points): 23 s on 4 vCPUs (AMD EPYC)."]}}